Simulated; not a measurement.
{"formula": "CdSiO3", "space_group": "P2_1/c", "property": "spin–orbit splittings at the band edges", "method": {"name": "r²SCAN with spin–orbit coupling", "program": "dft", "known_error": "In our tests on 11 semiconductors with no atom heavier than tellurium, r²SCAN's split-off energies were typically 5% under the measured ones (in Carrier and Wei, arXiv:cond-mat/0403409), while its gaps are usually too narrow, and its spin splittings have had only one test against measurement (Sakano et al., arXiv:1205.3005)."}, "notes": ["The bands, and so the gap, were made self-consistent with spin–orbit coupling, with no atom moved.", "The crystal has an inversion, which with time reversal keeps every level twofold, so no band's spins are split.", "Coordinates of k are in the reciprocal axes of the conventional cell.", "The remaining notes are on the crystal's structure and ground state.", "The gap in r²SCAN is typically 20 to 30% too narrow, by our tests."], "values": {"r²SCAN_gap_without_the_coupling_eV": 3.32, "r²SCAN_gap_with_the_coupling_eV": 3.32, "valence_top_at": "near k = (0.46, 0, 0.33)", "conduction_bottom_at": "Γ", "valence_spin_splitting_meV": 0, "valence_spin_splitting_coefficient_α_eV_Å": 0, "conduction_spin_splitting_meV": 0, "conduction_spin_splitting_coefficient_α_eV_Å": 0}, "measured": ["Measured: band gap 5.1 eV (powder, 10 K, synchrotron UV-VUV luminescence excitation edge)."], "structure": {"cell": {"a": 6.977, "b": 7.279, "c": 15.084, "beta": 94.83}, "sites": [["Cd", "4e", 0.0121, 0.1241, 0.2485], ["Cd", "4e", 0.2506, 0.6282, 0.5996], ["Cd", "4e", 0.2538, 0.1203, 0.6017], ["Si", "4e", 0.2385, 0.1615, 0.91], ["Si", "4e", 0.2393, 0.5891, 0.9103], ["Si", "4e", 0.4536, 0.6238, 0.3014], ["O", "4e", 0.0425, 0.1239, 0.8463], ["O", "4e", 0.0419, 0.6291, 0.8486], ["O", "4e", 0.2261, 0.1198, 0.0132], ["O", "4e", 0.2309, 0.6289, 0.0145], ["O", "4e", 0.2984, 0.1243, 0.4003], ["O", "4e", 0.3049, 0.6242, 0.2136], ["O", "4e", 0.3173, 0.1254, 0.2044], ["O", "4e", 0.415, 0.6979, 0.8664], ["O", "4e", 0.4155, 0.0548, 0.8657]], "relaxed_in": "r²SCAN", "starting_structure": "a measured one from the Crystallography Open Database"}, "ground_state": {"method": "r²SCAN", "program": "dft", "energy_above_hull_meV_per_atom": 0, "magnetic_order": "none"}, "notes_on_the_results": {"notes": ["Without the coupling, neither edge is a threefold level that lies clear of the other bands, so no split-off energy is given."]}, "run_times": {"this_property": ["r²SCAN+SOC single point with band energies (60 atoms, 18 k-points, with a search for the band edges over many further k-points): 2.1 min on 16 vCPUs (Intel Xeon)."]}}